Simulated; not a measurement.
{"material": "amorphous Tb₀.₉Hf₀.₁O₁.₅₅ on Ga₂AsP", "family": "amorphous insulators on silicon, germanium and other cubic channels", "design": {"channel": "Ga2AsP", "host": "Tb", "guest": "Hf", "share": 0.1, "nitrogen": 0}, "what": "band alignment of amorphous Tb₀.₉Hf₀.₁O₁.₅₅ and Ga₂AsP(001), as the mean of 10 stacks", "method": "A stack is periodic, with two abrupt interfaces on Ga₂AsP(001), and has no native oxide, interlayer, hydrogen or fixed charge. Both of the channel's faces end in Ga. The insulator has just enough extra anions to take the electrons of the faces' cut bonds. The channel is an unstrained, ordered cell of eight atoms, and not a random alloy. The insulator was melted and quenched between the faces by the learned potential PET-MAD, with every mass set to 25 u, under restraints that keep the channel whole, its back bonds free of anions, the anions apart and the film unpolarised. Then r²SCAN relaxed it for up to about eight steps at one k-point, with the channel's inner planes held, and lined up the two sides by the potentials at their atoms. The insulator's edges are medians over 6 cells of the glass alone, which PET-MAD quenched and r²SCAN relaxed. They are from PBE0 with 1/ε∞ of exact exchange, in one snapshot of PET-MAD's zero-point and 300 K vibrations. The channel's edges are HSE06's at r²SCAN's lattice, with the valence edge raised as spin–orbit coupling raises r²SCAN's. The code is our DFT code, but for the channel's lattice and spin–orbit shift and the glass's ε∞, which are VASP's. The optical permittivity is from r²SCAN in VASP.", "check_against_measurements": {"summary": "This method failed its check, against internal photoemission from one group on 12 channels and photoemission from seven groups on silicon. Between channels, a change in the insulator's conduction edge over the channel's valence edge was 0.68 eV off (root mean square), where 0.5 was allowed and predicting no change gives 0.70. A change of insulator was 0.69 eV off for electrons, against 0.64, and 0.87 for holes, against 0.92. Without silica, both were about twice as far off as predicting no change. Against internal photoemission, the conduction edges of insulators other than silica lay 0.5 eV too low on silicon, on average, and 0.5 eV too high on germanium. Barriers for holes were 0.7 eV too high on average, and Al₂O₃'s and HfO₂'s on silicon 0.9 to 2.3 eV too high. Nine of the alloy channels weren't compared, SiGe among them. The channel's gap, which the barrier for electrons subtracts, is unchecked, as are the density, the permittivity and the bonds.", "properties": {}}, "known_limit": "Where our DFT code holds a lanthanide's 4f shell in the core, it uses pslibrary's PAW files with an added f projector. That projector was set by agreement with VASP, so a repeat in VASP isn't wholly independent.", "caveats": ["The potential feels no long-range field, and it sets where the ions near the interface end up, and so the interface's dipole. Melting eight pairs again in r²SCAN moved their mean barriers by up to 0.7 eV, and the standard errors leave that out.", "A stack has a gap if r²SCAN gives it over 0.3 eV at its one k-point. The others are averaged in, and the mean is unsound if they are the majority.", "The learned potential treated Tb as Y. DFT has Tb with its 4f shell in the core, so the edges leave out any 4f levels.", "By our own rule, a cell is partly crystallised if its cations' strongest Bragg peak is over half a perfect crystal's. Glassy ones have 0.15 to 0.4 of it, and some lie between.", "The hybrid's gaps of these glasses can miss those of real films by about 2 eV either way. Silica's is 9.9 eV against a measured 8.9 (Afanas'ev and Stesmans, 2000)."], "percent_of_stacks_with_a_gap": 100.0, "channel_gap_ev": 1.815, "values": {"electron_barrier_ev": 1.497, "hole_barrier_ev": 2.395, "insulator_gap_ev": 5.707, "density_g_cm3": 8.009, "optical_permittivity": 3.88}, "standard_errors_of_sampling": {"electron_barrier_ev": 0.101, "hole_barrier_ev": 0.112, "insulator_gap_ev": 0.043, "density_g_cm3": 0.096, "optical_permittivity": 0.042}, "standard_deviation_between_stacks_ev": 0.277, "with_the_glass_edges_from": {"r2scan": {"electron_barrier_ev": 0.895, "hole_barrier_ev": 1.373}, "hse06": {"electron_barrier_ev": 1.219, "hole_barrier_ev": 2.027}, "dielectric_dependent_pbe0_at_rest": {"electron_barrier_ev": 1.585, "hole_barrier_ev": 2.462}}, "partly_crystallised_but_counted_with_the_rest": {"stacks": "0 of 10", "cells_of_the_glass": "0 of 6"}, "definitions": "The barrier for holes is the channel's valence edge less the insulator's, and that for electrons is the insulator's conduction edge less the channel's. By our own rule, the glass's valence edge passes over one filled level for every 20 anions, which in oxides usually puts it 0.2 to 0.7 eV under the highest, and with nitrogen can put it further. Its conduction edge passes over up to as many empty levels that are spread over fewer than ten atoms.", "run_times": ["r²SCAN and HSE06 on the channel's crystal in our DFT code (8 atoms): 49 s on 16 vCPUs (AMD EPYC).", "melt, quench and vibrations of the glass with PET-MAD, 6 runs (97 atoms): 772 to 885 s each on 4 vCPUs (Intel Xeon).", "r²SCAN relaxation of the glass in our DFT code, 6 runs (97 atoms): 144 to 736 s each on 16 vCPUs (AMD EPYC, Intel Xeon).", "levels of the glass in our DFT code, once with HSE06 and twice with dielectric-dependent PBE0, 6 runs (97 atoms): 218 to 543 s each on 16 vCPUs (AMD EPYC, Intel Xeon).", "melt and quench of the insulator on the channel with PET-MAD, 10 runs (220 atoms): 652 to 1,135 s each on 16 vCPUs (AMD EPYC, Intel Xeon).", "r²SCAN relaxation of the stack in our DFT code, 10 runs (220 atoms): 231 to 627 s each on 16 vCPUs (AMD EPYC, Intel Xeon)."]}